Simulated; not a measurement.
{"formula": "C9H13NO5", "space_group": "P-1", "property": "electric field gradients and quadrupole couplings", "method": {"name": "r²SCAN+rVV10", "program": "dft", "known_error": "In our tests on 74 crystals, 83 quadrupole couplings of various elements lay typically 10% from the measured ones, and within 25% four times in five, though small ones can be far off."}, "notes": ["The gradients are for atoms at rest. Vzz is the tensor's principal value of largest size. A coupling is the size of eQVzz/h, for the isotope's tabulated quadrupole moment Q (Stone, IAEA, INDC(NDS)-0833, 2021). A site's number counts its element's sites in the structure's order.", "Our tests had no ²H, and no ¹⁴N in a molecule. Where water or a CH₃, NH₃ or NH₄ group turns, a measured coupling is an average, and can be far smaller.", "The remaining notes are on the crystal's structure and ground state.", "In a crystal of molecules, the gap in r²SCAN+rVV10 was typically 35 to 45% narrower than by G₀W₀ in our tests."], "caution": "Some of these results are doubtful; see the notes after them.", "structure": {"cell": {"a": 6.296, "b": 7.586, "c": 11.56, "alpha": 97.83, "beta": 100.74, "gamma": 113.51}, "sites": [["C", "2i", -0.0034, 0.3703, 0.2815], ["C", "2i", 0.0198, 0.3228, 0.6459], ["C", "2i", 0.0878, 0.6369, 0.1686], ["C", "2i", 0.1287, 0.4736, 0.2028], ["C", "2i", 0.2035, 0.2693, 0.6038], ["C", "2i", 0.2321, 0.8017, 0.4352], ["C", "2i", 0.2596, 0.4117, 0.1358], ["C", "2i", 0.3183, 0.1051, 0.9603], ["C", "2i", 0.3611, 0.1783, 0.2427], ["H", "2i", 0.1643, 0.1175, 0.6093], ["H", "2i", 0.1744, 0.1392, 0.9174], ["H", "2i", 0.1949, 0.2814, 0.5102], ["H", "2i", 0.2359, 0.7836, 0.5274], ["H", "2i", 0.196, 0.0438, 0.2253], ["H", "2i", 0.2474, 0.9643, 0.9864], ["H", "2i", 0.2805, 0.9564, 0.4346], ["H", "2i", 0.3032, 0.4851, 0.0632], ["H", "2i", 0.3623, 0.7603, 0.4036], ["H", "2i", 0.3822, 0.3674, 0.6621], ["H", "2i", 0.3901, 0.274, 0.3291], ["H", "2i", 0.4325, 0.1045, 0.9005], ["H", "2i", 0.486, 0.8554, 0.7556], ["O", "2i", 0.0331, 0.2929, 0.7661], ["O", "2i", 0.0551, 0.8003, 0.7118], ["O", "2i", 0.0929, 0.5291, 0.6502], ["O", "2i", 0.1435, 0.7115, 0.0857], ["O", "2i", 0.4773, 0.2636, 0.0649], ["N", "2i", 0.3501, 0.2848, 0.1482]], "relaxed_in": "r²SCAN+rVV10", "starting_structure": "a measured one from the Crystallography Open Database"}, "values": {"sites": {"C1": {"Vzz_1e21_V_per_m2": -3.41, "asymmetry": 0.62}, "C2": {"Vzz_1e21_V_per_m2": -4.43, "asymmetry": 0.84}, "C3": {"Vzz_1e21_V_per_m2": -3.48, "asymmetry": 0.67}, "C4": {"Vzz_1e21_V_per_m2": -1.37, "asymmetry": 0.06}, "C5": {"Vzz_1e21_V_per_m2": 0.94, "asymmetry": 0.09}, "C6": {"Vzz_1e21_V_per_m2": 0.89, "asymmetry": 0.57}, "C7": {"Vzz_1e21_V_per_m2": 3.69, "asymmetry": 0.9}, "C8": {"Vzz_1e21_V_per_m2": 5.16, "asymmetry": 0.02}, "C9": {"Vzz_1e21_V_per_m2": 4.0, "asymmetry": 0.18}, "H1": {"Vzz_1e21_V_per_m2": 2.73, "asymmetry": 0.04, "isotope": "2H", "quadrupole_coupling_size_MHz": 0.189, "highest_NQR_line_MHz": 0.144}, "H2": {"Vzz_1e21_V_per_m2": 2.69, "asymmetry": 0.1, "isotope": "2H", "quadrupole_coupling_size_MHz": 0.186, "highest_NQR_line_MHz": 0.144}, "H3": {"Vzz_1e21_V_per_m2": 2.78, "asymmetry": 0.04, "isotope": "2H", "quadrupole_coupling_size_MHz": 0.192, "highest_NQR_line_MHz": 0.146}, "H4": {"Vzz_1e21_V_per_m2": 2.72, "asymmetry": 0.04, "isotope": "2H", "quadrupole_coupling_size_MHz": 0.188, "highest_NQR_line_MHz": 0.143}, "H5": {"Vzz_1e21_V_per_m2": 2.73, "asymmetry": 0.1, "isotope": "2H", "quadrupole_coupling_size_MHz": 0.188, "highest_NQR_line_MHz": 0.146}, "H6": {"Vzz_1e21_V_per_m2": 2.62, "asymmetry": 0.09, "isotope": "2H", "quadrupole_coupling_size_MHz": 0.181, "highest_NQR_line_MHz": 0.14}, "H7": {"Vzz_1e21_V_per_m2": 2.83, "asymmetry": 0.03, "isotope": "2H", "quadrupole_coupling_size_MHz": 0.195, "highest_NQR_line_MHz": 0.148}, "H8": {"Vzz_1e21_V_per_m2": 2.66, "asymmetry": 0.06, "isotope": "2H", "quadrupole_coupling_size_MHz": 0.184, "highest_NQR_line_MHz": 0.14}, "H9": {"Vzz_1e21_V_per_m2": 2.81, "asymmetry": 0.03, "isotope": "2H", "quadrupole_coupling_size_MHz": 0.194, "highest_NQR_line_MHz": 0.147}, "H10": {"Vzz_1e21_V_per_m2": 2.82, "asymmetry": 0.04, "isotope": "2H", "quadrupole_coupling_size_MHz": 0.195, "highest_NQR_line_MHz": 0.148}, "H11": {"Vzz_1e21_V_per_m2": 2.8, "asymmetry": 0.1, "isotope": "2H", "quadrupole_coupling_size_MHz": 0.193, "highest_NQR_line_MHz": 0.15}, "H12": {"Vzz_1e21_V_per_m2": 2.79, "asymmetry": 0.07, "isotope": "2H", "quadrupole_coupling_size_MHz": 0.193, "highest_NQR_line_MHz": 0.148}, "H13": {"Vzz_1e21_V_per_m2": 2.71, "asymmetry": 0.09, "isotope": "2H", "quadrupole_coupling_size_MHz": 0.187, "highest_NQR_line_MHz": 0.145}, "O1": {"Vzz_1e21_V_per_m2": 15.7, "asymmetry": 0.69, "isotope": "17O", "quadrupole_coupling_size_MHz": 9.7, "highest_NQR_line_MHz": 2.7}, "O2": {"Vzz_1e21_V_per_m2": -14.1, "asymmetry": 0.22, "isotope": "17O", "quadrupole_coupling_size_MHz": 8.72, "highest_NQR_line_MHz": 2.59}, "O3": {"Vzz_1e21_V_per_m2": 15.8, "asymmetry": 0.54, "isotope": "17O", "quadrupole_coupling_size_MHz": 9.8, "highest_NQR_line_MHz": 2.79}, "O4": {"Vzz_1e21_V_per_m2": -13.8, "asymmetry": 0.2, "isotope": "17O", "quadrupole_coupling_size_MHz": 8.57, "highest_NQR_line_MHz": 2.55}, "O5": {"Vzz_1e21_V_per_m2": -25.6, "asymmetry": 0.94, "isotope": "17O", "quadrupole_coupling_size_MHz": 15.8, "highest_NQR_line_MHz": 4.23}, "N": {"Vzz_1e21_V_per_m2": -9.87, "asymmetry": 0.86, "Vzz_axis": "at 85° to its shortest bond (to C)", "isotope": "14N", "quadrupole_coupling_size_MHz": 4.88, "highest_NQR_line_MHz": 4.71}}}, "ground_state": {"method": "r²SCAN+rVV10", "program": "dft", "energy_above_hull_meV_per_atom": 268, "magnetic_order": "none"}, "notes_on_the_results": {"notes": ["By Löwdin's projections, N's p orbital along the axis of Vzz holds 1.51 electrons, and the two across it 1.08 each on average. These counts move charge from anions to cations, so they compare only between sites with like neighbours, and to about 0.03 electron. In our tests such counts followed large changes of a gradient, but not always those of about 10%.", "Where the asymmetry is near 1, Vzz's sign and axis say little.", "The remaining notes are on the crystal's structure and ground state.", "Its volume ends 7% smaller than in the measured structure from which it began. The calculation leaves out thermal and zero-point expansion."]}, "run_times": {"this_property": ["r²SCAN+rVV10 single point with electric field gradients (56 atoms, 90 k-points): 24 s on 16 vCPUs (Intel Xeon).", "r²SCAN+rVV10 single point (56 atoms, 90 k-points): 35 s on 16 vCPUs (AMD EPYC).", "Together these used 16 vCPU-minutes."]}}